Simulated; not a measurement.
{"formula": "LaSi", "space_group": "Pnma", "property": "relaxed structure and ground state", "method": {"name": "PBE+D3", "program": "dft", "in_general": "The crystal is relaxed with density functional theory in a plane-wave PAW code, using PBE+D3, with spin. That is PBE, a GGA functional, with the D3(BJ) correction for dispersion forces. DFT starts from a learned potential's guess (PET-MAD or PET-OMat) where that lies near the starting structure, and from the starting structure too where the guess goes far. A few collinear magnetic orders are tried wherever a moment survives, and the relaxation keeps the starting symmetry unless such an order lowers it. All this is at 0 K, for perfectly ordered crystals, without zero-point energy, spin–orbit coupling or a Hubbard U."}, "structure": {"cell": {"a": 8.371, "b": 3.948, "c": 5.982}, "sites": [["La", "4c", 0.179, 0.25, 0.1115], ["Si", "4c", 0.0332, 0.25, 0.6172]], "relaxed_in": "PBE+D3", "starting_structure": "a measured one from the Crystallography Open Database", "before_relaxation": {"space_group": "Pnma", "cell": {"a": 8.38, "b": 3.99, "c": 6.02}, "sites": [["La", "4c", 0.1801, 0.25, 0.1136], ["Si", "4c", 0.0303, 0.25, 0.6087]]}}, "values": {"volume_Å3_per_atom": 24.71, "density_g_per_cm3": 5.61, "formation_energy_eV_per_atom": -0.778, "band_gap_eV": 0.0, "magnetic_order": "none"}, "measured": ["Measured at an unlisted temperature: a = 8.380 Å, b = 3.990 Å and c = 6.020 Å (Raman and Steinfink, Acta Crystallographica 22, 688, 1967; COD 2310388). The relaxed volume is 1.8% smaller. In the measured cell, the relaxed fractional coordinates put every atom within 0.06 Å of its measured place."], "notes_on_the_results": {"notes": ["Relaxed LaSi: space group Pnma, 8 atoms in the primitive cell, 24.71 Å³ per atom, 5.61 g/cm³", "Neighbours: La has 7 Si at 3.11 to 3.27 Å and 8 La (4 at 3.78, 2 at 3.83 and 2 at 3.95 Å). Si has 2 Si at 2.48 Å (105° apart) and 7 La at 3.11 to 3.27 Å.", "Formation energy: −0.778 eV per atom, from double hcp La (space group P6_3/mmc) and Si (space group Fd-3m).", "Magnetism: no moments. No lower state came from starting with parallel or opposed spins.", "Band gap (PBE+D3): none, so it is a metal. The density of states at the Fermi level, averaged over about 0.1 eV, is 0.88 per eV per atom."]}, "run_times": {"this_calculation": ["PBE+D3 single point, 10 runs (8 atoms): from 6 s (168 k-points, light settings) to 23 s (432 k-points) on 4 vCPUs (Intel Xeon), summing to 2.0 min.", "PBE+D3 single point, 2 runs (16 atoms, 96 k-points, spin-polarised, light settings): 9 s each on 16 vCPUs (Intel Xeon).", "PBE+D3 relaxation (8 atoms, 200 k-points, 6 steps): 17 s on 4 vCPUs (Intel Xeon).", "PBE+D3 single point with band energies (8 atoms, 240 k-points, bands at 212 k-points): 7 s on 16 vCPUs (Intel Xeon).", "s-dftd3, D3 dispersion energies at several volumes (8 atoms): 1 s on 4 vCPUs (AMD EPYC).", "Together these used 16 vCPU-minutes."]}}